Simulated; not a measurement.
{"formula": "WPd8", "space_group": "I4/mmm", "property": "Bader charges", "method": {"name": "r²SCAN, with Bader's analysis of the density", "program": "our DFT code", "known_error": "In our tests on over 100 crystals, our DFT code's and VASP's mean charges of an element differed by 0.01 e in the median, and by about 0.3 e at most, in perchlorates, where our DFT code's match a calculation with all the electrons."}, "notes": ["A Bader charge is not an oxidation state: in a salt it's usually smaller, and in an alloy it also counts how the atoms share the space.", "Our own script averages the atoms' charges, and gives any maximum of the density on a bond between two like atoms of a non-metal or metalloid to those atoms.", "Electrons between the atoms, as in an electride, count as an atom's unless the density has a maximum there.", "The values leave out spin–orbit coupling."], "values": {"mean_charges_e": {"W": 1.28, "Pd": -0.16}, "mean_basin_volumes_Å3": {"W": 13.4, "Pd": 15.0}}, "structure": {"cell": {"a": 8.258, "c": 3.922}, "sites": [["W", "2a", 0, 0, 0], ["Pd", "8h", 0.3383, 0.3383, 0], ["Pd", "8i", 0.3274, 0, 0]], "relaxed_in": "r²SCAN", "starting_structure": "a calculated one, made by putting other elements into a structure from the Materials Project or the Crystallography Open Database and relaxing it with the learned potential PET-OMat"}, "ground_state": {"method": "r²SCAN", "program": "our DFT code", "energy_above_hull_meV_per_atom": 0, "magnetic_order": "none"}, "run_times": {"this_property": ["Our DFT code, r²SCAN single point with Bader charges (9 atoms, 648 k-points): 27 s on 4 vCPUs (AMD EPYC)."]}}